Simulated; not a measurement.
{"formula": "Ag2HgGeTe3Se", "space_group": "Cm", "property": "point defect", "of": {"defect": "Te vacancy", "site": ["Te", "2a", 0.6693, 0, 0.2061]}, "method": {"name": "DD-RSH-CAM supercell at one k-point, with the atoms held where r²SCAN+rVV10 left them after a search in PBEsol, and corrected for its size", "program": "VASP 6.6.1, with our DFT code for the band gap and the permittivities, and pydefect 0.10.1 for the correction", "known_error": "Seven anion vacancies' levels were 0.2 eV from measured ones on average."}, "notes": ["Those differ slightly, which adds to the error of any difference between the runs, and can by itself fail a check.", "Only the nearest neighbours are listed, so longer bonds may be left out.", "The remaining notes are on the crystal's structure and ground state.", "The ground state's two gaps alone don't show whether spin–orbit coupling has inverted the bands.", "r²SCAN+rVV10 puts Cu's and Ag's filled d levels too high, so such a compound's gap is typically 0.6 to 1.1 eV too narrow, and can close.", "With spin–orbit coupling a gap in r²SCAN+rVV10 is usually too narrow, unless the bands are inverted, so it needn't be nearer the real one than the gap without."], "caution": "Some of these results are doubtful; see the notes after them.", "values": {"host_band_gap_eV": 0.62, "stable_charges": [0], "further_charges_may_be_stable": true, "transition_levels": []}, "structure": {"cell": {"a": 8.814, "b": 8.83, "c": 7.515, "beta": 125.11}, "sites": [["Ag", "4b", 0, 0.2282, 0], ["Hg", "2a", 0.5667, 0, 0.4969], ["Ge", "2a", 0.0344, 0, 0.4705], ["Te", "2a", 0.6693, 0, 0.2061], ["Te", "4b", 0.1261, 0.2315, 0.7309], ["Se", "2a", 0.1574, 0, 0.2616]], "relaxed_in": "r²SCAN+rVV10", "starting_structure": "a calculated one from the Open Quantum Materials Database"}, "ground_state": {"method": "r²SCAN+rVV10", "program": "our DFT code", "energy_above_hull_meV_per_atom": 27, "magnetic_order": "none"}, "notes_on_the_results": {"notes": ["Charges from +2 to 0 were calculated, in a supercell of 48 atoms whose images lie 11.6 Å apart. There, at one mean-value k-point, away from Γ, VASP relaxed seven defect structures with PBEsol, and then, with r²SCAN+rVV10, the best at each charge that the defect held. A relaxation stops, often at its first step in the second functional, once it is predicted to gain under 4 meV more in the first or 8 meV in the second, and that gain is counted. One that runs out of steps may have up to 50 meV left. The size correction (after Kumagai and Oba) uses a static permittivity taken as 13.0 to 16.6 by axis. In our DFT code's perturbation theory with r²SCAN a polar vibration is too near zero in frequency to fix the permittivity, and that vibration is taken as real and very soft. That functional gives this crystal a direct gap of only 0.18 eV, so the permittivity is a rough one, from a coarse k-mesh that avoids the points of high symmetry. Of two sites it is on the one that is lowest at a charge of +2, by 0.03 eV in PBEsol. Its other charges were started only there, and on another site its levels may differ.", "VASP then ran DD-RSH-CAM on one of the defect's structures and on the perfect cell, with the atoms held. Those are the states that were stable in r²SCAN or might become so, and the hybrid hasn't tested any other charge. The valence-band top is the perfect cell's highest level, moved by r²SCAN's step from its k-point to the true top, and the gap of 0.6 eV is DD-RSH-CAM's by our DFT code. These values leave out spin–orbit coupling, which narrows the ground state's gap by 0.11 eV. DD-RSH-CAM's share of exact exchange falls from 100% at short range to 7% at long range, which is the inverse of the crystal's electronic permittivity, and is half way between at 0.4 Å.", "The defect is neutral at every Fermi level, with no level found in the gap. No positive state was found to be stable in the gap. No negative state was found to be stable in the gap.", "Counting from the valence-band top, the study from r²SCAN+rVV10's energies, in HSE06's gap of 0.5 eV, has no level in the gap.", "At a charge of 0, one Hg atom nearby moves 1.0 Å away from the site, and then has 1 Se at 2.65 Å and 2 Te at 2.75 Å.", "No run was made at a negative charge, since the search stops where PBEsol shows no level of the defect's own for more electrons, so such a state isn't ruled out.", "The remaining notes are on the crystal's structure and ground state.", "The crystal's relaxation moved far from the starting structure."]}, "run_times": {"this_property": ["Our DFT code, r²SCAN DFPT permittivity and Born charges with their ground state (8 atoms, 180 k-points, 9×9×9 k-mesh for the density and further k-points of its own for the field's response): 3.2 min on 16 vCPUs (AMD EPYC).", "Our DFT code, RPA@r²SCAN dielectric matrix at one q-point with its ground state (8 atoms, 2 k-points, 998 empty bands, 150 eV screening cutoff): 13 s on 16 vCPUs (AMD EPYC).", "Our DFT code, DD-RSH-CAM single point, 2 runs (8 atoms, 75 k-points): 3.0 to 4.0 min each on 16 vCPUs (AMD EPYC).", "Our DFT code, DD-RSH-CAM's screened stand-in single point with band energies, 2 runs (8 atoms, 75 k-points): 4.1 min (bands at 5 k-points) and 5.6 min (bands at 2 k-points) on 16 vCPUs (AMD EPYC).", "Our DFT code, r²SCAN single point, 2 runs (8 atoms): 5 s (36 k-points) and 20 s (180 k-points) on 4 vCPUs.", "Our DFT code, r²SCAN single point with band energies, 3 runs (8 atoms): from 15 s (100 k-points, bands at 5 k-points) to 36 s (100 k-points, bands at 146 k-points) on 4 vCPUs, summing to 66 s.", "Our DFT code, r²SCAN single point with band energies (8 atoms, 100 k-points, bands at 5 k-points): 3 s on one H100 GPU.", "Our DFT code, HSE06 single point with band energies, 2 runs (8 atoms, 75 k-points): 1.9 min (bands at 2 k-points) and 3.6 min (bands at 5 k-points) on 16 vCPUs (AMD EPYC).", "Our DFT code, HSE06 single point (8 atoms, 75 k-points): 72 s on 16 vCPUs (AMD EPYC).", "Our DFT code, r²SCAN DFPT permittivity and Born charges with their ground state (8 atoms, 32 k-points): 5.5 min on 4 vCPUs (AMD EPYC 9R45).", "Our DFT code, r²SCAN DFPT Γ-point phonons with their ground state (8 atoms, 32 k-points): 24 min on 4 vCPUs (AMD EPYC 9R45).", "pydefect, finite-size charge corrections, 4 runs: 2 s each on 4 vCPUs (Intel Xeon), summing to 8 s.", "Its runs, timed or not, include those on the perfect crystal, and the semilocal search for the defect's structures."]}}